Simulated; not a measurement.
{"formula": "AgNiIrF6", "space_group": "P-31c", "property": "Mössbauer parameters", "of": {"nucleus": "193Ir"}, "method": {"name": "r²SCAN", "program": "dft", "known_error": "These runs use the DFT code's usual PAW data, as the ground state did."}, "notes": ["Those differ slightly, which adds to the error of any difference between the runs, and can by itself fail a check.", "The hyperfine field rests on the calculated magnetic order, leaves out its orbital and dipolar parts, which can be as large, and isn't given as a value. It has hardly been tested at this nucleus, and may be several times off.", "Spin–orbit coupling is left out, which can move the gradients at and beside Ir. In our tests it moved some heavy elements' by next to nothing, and Bi's in Bi₂Se₃ by over half.", "The gradients are those of the magnetic state, whose order, uneven filling of the orbitals or slight distortion can give a site a gradient or an asymmetry that the structure's symmetry forbids.", "The remaining notes are on the crystal's structure and ground state.", "In our tests on five chlorides and bromides, the gap in r²SCAN with a U was up to 1.5 eV too narrow. We have tested no fluoride, whose gap may be several eV too narrow.", "With spin–orbit coupling a gap in r²SCAN+U is usually too narrow, so it needn't be nearer the real one than the gap without.", "r²SCAN+U can choose the wrong magnetic order, or give one to a crystal that really has none."], "caution": "The crystal's structure or ground state is in some doubt; see the notes after the results.", "structure": {"cell": {"a": 5.334, "c": 10.361}, "sites": [["Ag", "2b", 0, 0, 0], ["Ni", "2c", "1/3", "2/3", 0.25], ["Ir", "2d", "2/3", "1/3", 0.25], ["F", "12i", -0.0001, 0.3557, 0.6482]], "relaxed_in": "r²SCAN+U (U = 2.4 eV on Ni)", "starting_structure": "a calculated one from the Alexandria database"}, "values": {"sites": {"Ir": {"isomer_shift_mm_per_s": -3.09, "quadrupole_splitting_mm_per_s": -0.53, "Vzz_1e21_V_per_m2": -3.42, "asymmetry": 0, "Vzz_axis": "along c", "contact_hyperfine_field_T": null}}}, "ground_state": {"method": "r²SCAN+U", "program": "dft", "energy_above_hull_meV_per_atom": 51, "magnetic_order": "antiferromagnetic", "kind_of_order_is_decided_in_this_method": false}, "notes_on_the_results": {"notes": ["The parameters are for atoms at rest. Velocities are for the γ ray of 73 keV. They are calculated without the U, on the structure and in the magnetic order that r²SCAN+U gave. The splitting has the sign of eQVzz, for the ground level's tabulated quadrupole moment Q of +751 mb (Stone, IAEA, INDC(NDS)-0833, 2021).", "At Ir the calculation gives a contact hyperfine field of size 4.1 T.", "By Löwdin's projections in the DFT code, Ir's d orbitals hold 7.15 electrons, and dxy + dx²−y² − (dxz + dyz)/2 − dz² is −0.18, with z along the axis of Vzz. These counts move charge from anions to cations, so they compare only between sites with like neighbours, and to about 0.03 electron. A positive imbalance makes Vzz more positive, but uneven p orbitals, which aren't counted, often outweigh it.", "The isomer shift is against Ir metal, from the density at the nucleus by a straight line that is fitted to the measured shifts of 7 sites. So few sites make the known error itself unsure, and five of them are complex ions, which we calculated in salts of our own choice.", "The remaining notes are on the crystal's structure and ground state.", "The magnetic order is undecided, since the lowest states are too close to rank with confidence.", "The gap depends on the order: in r²SCAN+U and on the same k-points, another state, with a net moment of 2.0 μB per formula unit, has a gap that is 0.05 eV narrower."]}, "run_times": {"this_property": ["r²SCAN single point with electric field gradients (18 atoms, 196 k-points, spin-polarised): 99 s on 4 vCPUs (Intel Xeon).", "r²SCAN single point (18 atoms, 48 k-points, spin-polarised): 25 s on 4 vCPUs (AMD EPYC).", "r²SCAN single point (18 atoms, 196 k-points, spin-polarised): 17 s on 16 vCPUs (AMD EPYC).", "r²SCAN single point (18 atoms, 196 k-points, spin-polarised): 33 s on 16 vCPUs (AMD EPYC).", "Together these used 22 vCPU-minutes."]}}